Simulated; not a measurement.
{"formula": "AgInS2", "space_group": "I-42d", "property": "point defect", "of": {"defect": "interstitial H"}, "method": {"name": "r²SCAN supercell at one k-point, searched from several starting structures in PBEsol, corrected for its size, and set against HSE06's band edges, with the energies of the states that are stable or nearly so from a larger supercell of 96 atoms", "program": "VASP 6.6.1, with our DFT code for the band edges and the permittivity, and pydefect 0.10.1 for the correction", "known_error": "Hydrogen's levels were 0.07 eV from measured ones on average in eight semiconductors; formation energies were 0.5 eV off for Schottky and Frenkel pairs, nearly all in halides, and a like calculation of neutral oxygen vacancies was 0.8 eV off; those tests had no larger supercell."}, "notes": ["Charges from +1 to −1 were calculated, in a supercell of 48 atoms whose images lie 10.9 Å apart. There, at one mean-value k-point, away from Γ, VASP relaxed 13 defect structures with PBEsol, and then, with r²SCAN, the best at each charge that the defect held. A relaxation stops, often at its first step in the second functional, once it is predicted to gain under 4 meV more in the first or 8 meV in the second, and that gain is counted. One that runs out of steps may have up to 50 meV left. The size correction (after Kumagai and Oba) uses a static permittivity of 9.5 to 10.1 by axis.", "H₂ is taken as no richer than at 1000 K and 1 bar, and all else is at 0 K. Steam and hydrogen's other gaseous compounds are counted only as solids at 0 K, so in a crystal that hydrogen reduces easily the true formation energy is higher.", "Only its likeliest places were calculated, so a lower one may have been missed. Only the nearest neighbours are listed, so longer bonds may be left out.", "The remaining notes are on the crystal's structure and ground state.", "r²SCAN puts Cu's and Ag's filled d levels too high, so such a compound's gap is typically 0.6 to 1.1 eV too narrow, and can close."], "values": {"host_band_gap_eV": 1.47, "stable_charges": [1, 0], "transition_levels": [{"charges": "+1/0", "above_valence_band_eV": 1.44, "below_conduction_band_eV": 0.02, "kind": "shallow donor"}], "formation_energy_with_fermi_level_at_valence_band_top_eV": {"+1": 0.31, "0": 1.75, "-1": 3.46}, "formation_energy_with_fermi_level_in_mid_gap_eV": 1.04, "growth_for_these_energies": {"favours_the_defect": "most", "chemical_potentials_from_elements_at_0_K_eV": {"H": -0.71}, "in_equilibrium_with": ["H₂ gas at 1000 K and 1 bar"]}}, "structure": {"cell": {"a": 5.897, "c": 11.328}, "sites": [["Ag", "4a", 0, 0, 0], ["In", "4b", 0, 0, 0.5], ["S", "8d", 0.2618, 0.25, 0.125]], "relaxed_in": "r²SCAN", "starting_structure": "a measured one from the Crystallography Open Database"}, "ground_state": {"method": "r²SCAN", "program": "our DFT code", "energy_above_hull_meV_per_atom": 0, "magnetic_order": "none"}, "notes_on_the_results": {"notes": ["Aligned by the mean electrostatic potential, HSE06's valence-band top lies 0.47 eV below r²SCAN's, and its conduction-band bottom 0.18 eV above r²SCAN's, whose gap is 0.81 eV with the supercell's settings. Unless it is said below, a deep level stays put while those edges move, so its depth changes by that edge's shift.", "With r²SCAN, VASP also relaxed the states that are stable or nearly so in a larger supercell, of 96 atoms whose images lie 13.7 Å apart, and corrected them likewise. That changed their energies by 0.00 eV at +1 and +0.05 eV at −1. The results include those changes, while the structures and any other state's energy are the first cell's. Counting from the valence-band top, the first cell alone gave (+1/0) shallow, about 0.022 eV from the conduction-band bottom by a hydrogen-like model.", "The level (+1/0) is shallow: no deeper state of its electron was found by a search that began in PBEsol, and a hydrogen-like model with a calculated band mass of 0.15 free-electron masses binds it by roughly 0.022 eV. No negative state was found to be stable in the gap (though the crossing (+1/−1) lies only 0.11 eV inside the conduction band).", "At a charge of +1, it has 1 S at 1.35 Å, and one Ag atom has moved 0.8 Å away from it.", "At a charge of −1 it or the atoms near it can rearrange, but the best such structure that was found misses being stable by 0.24 eV where it comes nearest: it has 2 In at 1.94 to 1.98 Å."]}, "run_times": {"this_property": ["Our DFT code, r²SCAN single point (8 atoms, 75 k-points): 8 s on 4 vCPUs (Intel Xeon).", "Our DFT code, HSE06 single point with band energies (8 atoms, 75 k-points, bands at 2 k-points): 42 s on 16 vCPUs (AMD EPYC).", "Our DFT code, r²SCAN single point with band energies (8 atoms, 5×5×5 k-mesh, bands at 4 k-points): 10 s on 4 vCPUs (AMD EPYC).", "Our DFT code, r²SCAN DFPT Γ-point phonons, permittivity and Born charges with their ground state (8 atoms, 147 k-points, further k-points of its own for the field's response): 46 s on 16 vCPUs (Intel Xeon).", "pydefect, finite-size charge corrections, 16 runs: 2 s each on 4 vCPUs, summing to 32 s.", "Its runs, timed or not, include those on the perfect crystal, and any on an element, but not those behind its hull of competing phases."]}}